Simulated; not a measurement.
{"formula": "Ti2CrRu", "space_group": "P4/mmm", "property": "optical response and colour of a metal", "method": {"name": "r²SCAN", "program": "dft", "known_error": "In our tests on 21 metals, its reflectance near 633 nm missed the measured one by 4 percentage points in the median, but by 19 to 28 in copper, TiN and AuAl₂, and in an earlier test by 38 in VN."}, "notes": ["The spectrum is that of independent particles, without local fields or spin–orbit coupling. The free electrons' damping isn't calculated, but taken as 0.1 eV. The transitions between bands are smeared by 0.1 eV, and their lifetimes, which would smooth peaks and dips, are left out.", "A reflectance is a flat surface's at normal incidence, and the colour is that of its mirror reflection in daylight. They and ε are means over polarisations. The film is free-standing and has that mean ε, and the sunlight is AM1.5G. The sphere is far smaller than the wavelength, and a value for a range is a mean over photon energy.", "These are the figures of the magnetic order that is given, and can change much with that order. The plasma energy and colour can be far off if the moments are false.", "The lowest plasmon is taken as the first energy at which ε₁ rises through zero with an ε₂ under 2, or under 5 if that zero is sharp. The strongest peak of energy loss can lie far higher. Over 8 eV ε₁ often grazes zero, so the plasmon can be many eV wide, and another zero could have counted. Its energy hasn't been tested against measurement.", "The remaining notes are on the crystal's structure and ground state.", "r²SCAN puts the magnetic metals Cr, Fe and Co too low in energy beside many of their compounds, so one that has been made can seem unstable, most of all where that element is among its competing phases.", "r²SCAN can give a metal moments that are too large, or that the real one lacks, and can choose the wrong order."], "caution": "The crystal's structure or ground state is in some doubt; see the notes after the results.", "structure": {"cell": {"a": 3.058, "c": 6.197}, "sites": [["Ti", "2g", 0, 0, 0.2531], ["Cr", "1c", 0.5, 0.5, 0], ["Ru", "1d", 0.5, 0.5, 0.5]], "relaxed_in": "r²SCAN", "starting_structure": "a calculated one from the Alexandria database"}, "values": {"unscreened_plasma_energy_of_free_electrons_eV": 4.82, "least_unscreened_plasma_energy_over_polarisations_eV": 4.31, "polarisation_of_plasmon_and_onset": "across c", "lowest_plasmon_eV": 10.21, "interband_onset_eV": null, "reflectance_percent": {"450 nm": 57, "550 nm": 56, "633 nm": 54, "650 nm": 53}, "permittivity_at_633_nm": {"ε1": 20, "ε2": 26}, "interband_ε2": {"0.5 eV": 48, "0.75 eV": 20, "1 eV": 7.7, "1.25 eV": 12, "1.5 eV": 18, "2 eV": 27, "3 eV": 27, "5 eV": 12}, "colour_CIELAB": {"L*": 79, "a*": -1, "b*": -1, "C*": 2}, "sunlight_absorbed_by_an_opaque_piece_percent": 45, "daylight_through_a_10_nm_film_percent": 13, "width_of_hyperbolic_range_eV": 0.0, "absorption_of_a_small_sphere_in_water_um2_per_um3": {"400 to 700 nm": 7.4, "700 to 1350 nm": 5.2}, "mean_interband_ε2_from_800_to_2500_nm": 18}, "ground_state": {"method": "r²SCAN", "program": "dft", "energy_above_hull_meV_per_atom": 49, "magnetic_order": "ferromagnetic", "kind_of_order_is_decided_in_this_method": false}, "notes_on_the_results": {"notes": ["The free electrons' plasma energy is 4.82 eV (5.1 across c and 4.3 along c). The plasmon is given for light polarised across c, where the crystal conducts best. That polarisation's ε₁ first rises through zero at 1.05 eV, but with an ε₂ of 9.6 that is too damped to count as a plasmon. The lowest zero that is sharp, or has little loss, is the plasmon at 10.21 eV.", "Up to 8 eV, the mean ε₂ of the transitions between bands has a local peak of 31 at 2.3 eV. For light polarised across c, the ε₂ of the transitions between bands is already over 1 at 0.3 eV, the lowest energy that is looked at, so no onset is given. A clear window, in which it stays under 1 just above the plasmon, is looked for only where the plasmon lies under 5 eV.", "Between 0.5 and 5 eV, a small sphere of it in water absorbs with its most prominent peak at 1.01 eV, where its cross-section for each volume is 11 μm² per μm³ and ε is −3.4 + 9.3i for the polarisation that absorbs most. By 5 eV that cross-section has risen further, to 33. The sphere's plasmon needs ε₁ near −3.5 and a small ε₂.", "From 3.03 eV to 3.53 eV, ε₁ is negative for one polarisation and positive for another. But to count as hyperbolic it has to be larger in size than ε₂ in both, and no such range is 0.05 eV wide. Within that stretch it comes nearest at 3.42 eV, where ε is 1.6 + 26i across c and −1.4 + 24i along c.", "The remaining notes are on the crystal's structure and ground state.", "The magnetic order is undecided, since the lowest states are too close to rank with confidence."]}, "run_times": {"this_property": ["r²SCAN single point with independent-particle optics (4 atoms, 3,584 k-points, 1,792-point k-mesh for the optics, 68 bands, k·p interpolation between the k-points, spin-polarised): 98 s on 4 vCPUs (Intel Xeon)."]}}